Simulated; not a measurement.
{"formula": "Zr6Pd7Ga16", "space_group": "Fm-3m", "property": "orbital make-up of the electronic states", "method": {"name": "r²SCAN, with Löwdin's projections of the states", "program": "our DFT code", "known_error": "In our tests on 61 crystals, our DFT code and VASP agreed within 0.05 eV on a centre and 1 point on a share nine times in ten, but another choice of orbitals often changes a share by 10 to 60% of itself, and typically moves a centre by 0.1 eV, or by 0.3 for an early metal's d and 0.7 for a metal's p."}, "notes": ["Our DFT code projects the states on free atoms' orbitals, made orthogonal by Löwdin's method, and our own script averages over energy, so counts and shares are approximate.", "A shell's centre is the mean energy of the middle 80% of its filled states, over all its element's atoms, and its marks are the means around their 10% and 90% points. Its count includes its share of the bonds, so a formally empty shell has one too.", "Energies are from the Fermi level, and states are counted down to −12 eV, or −17 for Zr 4d, Ga 4s and Ga 4p. A shell may have gaps between its marks, so its centre is a mean and needn't be a level. Weight in a distant band can pull a mark far out, and the centre too.", "Densities of states are of both spins, and are converged to about 5%, except beside narrow peaks and in dips. Those at the Fermi level are averaged over about 0.1 eV, so beside a steep edge they take in its tail.", "The rest of the states lies in shells that aren't named, such as most elements' outer s, or in no orbital, as between the atoms. Most metals' empty p shells aren't projected on, so their neighbours' counts and shares take in part of that weight."], "structure": {"cell": {"a": 12.408}, "sites": [["Zr", "24e", 0.305, 0, 0], ["Pd", "4a", 0, 0, 0], ["Pd", "24d", 0, 0.25, 0.25], ["Ga", "32f", 0.1227, 0.1227, 0.1227], ["Ga", "32f", 0.3413, 0.3413, 0.3413]], "relaxed_in": "r²SCAN", "starting_structure": "a calculated one from the Materials Project"}, "values": {"filled_shells": {"Zr 4d": {"electrons_per_atom": 3.1, "centre_eV": -2.04, "lower_mark_eV": -6.1, "upper_mark_eV": -0.4}, "Pd 4d": {"electrons_per_atom": 9.2, "centre_eV": -4.2, "lower_mark_eV": -5.9, "upper_mark_eV": -2.4}, "Ga 4s": {"electrons_per_atom": 1.0, "centre_eV": -7.14, "lower_mark_eV": -10.2, "upper_mark_eV": -2.1}, "Ga 4p": {"electrons_per_atom": 2.2, "centre_eV": -3.92, "lower_mark_eV": -8.5, "upper_mark_eV": -1.0}}, "states_at_the_fermi_level_per_eV_per_atom": 0.34, "mean_states_per_eV_per_atom_in_ranges_from_the_fermi_level": {"−1.5 to 0 eV": 0.45, "−0.3 to 0 eV": 0.32, "0 to 0.3 eV": 0.27, "0 to 1.5 eV": 0.48}, "shares_at_the_fermi_level_percent": {"Zr 4d": 43, "Ga 4p": 36, "Pd 4d": 12, "Ga 4s": 5, "the rest": 5}, "states_at_the_fermi_level_per_eV_per_atom_of_its_element": {"Zr 4d": 0.7, "Pd 4d": 0.16, "Ga 4s": 0.031, "Ga 4p": 0.22}}, "ground_state": {"method": "r²SCAN", "program": "our DFT code", "energy_above_hull_meV_per_atom": 50, "magnetic_order": "none"}, "notes_on_the_results": {"notes": ["Within 1.5 eV of the Fermi level the density of states, per eV and atom and averaged over about 0.1 eV, is highest (0.74) at +0.90 eV. Within 1.5 eV of the Fermi level it is lowest (0.19) at +0.35 eV."]}, "run_times": {"this_property": ["Our DFT code, r²SCAN single point with density of states (29 atoms, 5×5×5 k-mesh, 9×9×9 k-mesh for the density of states): 47 s on 16 vCPUs (AMD EPYC)."]}}